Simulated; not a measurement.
{"formula": "SrCa4Mg2", "space_group": "Cmmm", "property": "Bader charges", "method": {"name": "r²SCAN, with Bader's analysis of the density", "program": "our DFT code", "known_error": "In our tests on over 100 crystals, our DFT code's and VASP's mean charges of an element differed by 0.01 e in the median, and by about 0.3 e at most, in perchlorates, where our DFT code's match a calculation with all the electrons."}, "notes": ["A Bader charge is not an oxidation state: in a salt it's usually smaller, and in an alloy it also counts how the atoms share the space.", "Our own script averages the atoms' charges, and gives any maximum of the density on a bond between two like atoms of a non-metal or metalloid to those atoms.", "Electrons between the atoms, as in an electride, count as an atom's unless the density has a maximum there."], "caution": "Some of these results are doubtful; see the notes after them.", "values": {"mean_charges_e": {"Sr": 1.13, "Ca": null, "Mg": -1.54}, "mean_basin_volumes_Å3": {"Sr": 28.1, "Ca": 26.7, "Mg": 57.5}, "electrons_outside_the_atoms_per_formula_unit": null}, "structure": {"cell": {"a": 6.039, "b": 22.669, "c": 4.01}, "sites": [["Sr", "2a", 0, 0, 0], ["Ca", "4i", 0, 0.3046, 0], ["Ca", "4j", 0, 0.1531, 0.5], ["Mg", "4j", 0, 0.4323, 0.5]], "relaxed_in": "r²SCAN", "starting_structure": "a calculated one from the Alexandria database"}, "ground_state": {"method": "r²SCAN", "program": "our DFT code", "energy_above_hull_meV_per_atom": 93, "magnetic_order": "none"}, "notes_on_the_results": {"notes": ["The density has maxima away from the nuclei, whose 1.35 electrons per formula unit belong to no atom.", "Some are so faint that a small change of the density could remove them. Ca has +0.82 e with them and about +0.48 without, so its charge is not settled.", "The basins leave out 9% of the cell, where the density is under 0.001 electrons per bohr³ or belongs to no atom."]}, "run_times": {"this_property": ["Our DFT code, r²SCAN single point with Bader charges (7 atoms, 352 k-points): 27 s on 4 vCPUs (AMD EPYC)."]}}